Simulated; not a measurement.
{"formula": "NaRhO2", "space_group": "R-3m", "property": "refractive index and optical absorption", "method": {"name": "r²SCAN by independent particles, moved to HSE06's gap, without excitons, local fields, phonons or spin–orbit coupling", "program": "dft", "known_error": "In our tests on 54 crystals with direct gaps over 1.2 eV, it missed the refractive index measured below the gap by 3% on average, while Abbe numbers were about a quarter too high, and absorption near the edge was often only half the measured."}, "notes": ["If this gap lies between the filled and the empty d levels of Rh, excitations within that shell can absorb light far below it.", "The onsets share the error of HSE06's gap. In our tests on 13 compounds of Ru, Rh or Os without moments, to which it gave under 2.3 eV, HSE06's gap was always wider than the measured one, by 0.35 eV on average.", "Coordinates of k are in the reciprocal axes of the conventional cell.", "The remaining notes are on the crystal's structure and ground state.", "In our tests on compounds of Rh, Ir, Pd, Pt or Au with oxygen or a halogen, the gap in r²SCAN was typically 30 to 50% narrower than HSE06's, which may itself be too wide."], "values": {"refractive_index_at_long_wavelengths": 2.29, "electronic_permittivity": 5.26, "refractive_index_at_589_nm": 2.4, "refractive_index_at_589_nm_by_polarisation": {"across c": 2.52, "along c": 2.13}, "birefringence_at_long_wavelengths": 0.334, "birefringence_at_589_nm": 0.392, "abbe_number": 15, "onset_of_direct_absorption_at_1_per_μm_eV": 3.34, "onset_above_band_gap_eV": 0.12, "onset_of_direct_absorption_at_10_per_μm_eV": 3.92, "direct_absorption_at_589_nm_per_μm": 0, "efficiency_of_an_ideal_solar_cell_0.5_μm_thick_by_direct_absorption_percent": 1.9}, "structure": {"cell": {"a": 3.116, "c": 15.318}, "sites": [["Na", "3a", 0, 0, 0], ["Rh", "3b", 0, 0, 0.5], ["O", "6c", 0, 0, 0.2337]], "relaxed_in": "r²SCAN", "starting_structure": "a measured one from the Crystallography Open Database"}, "ground_state": {"method": "r²SCAN", "program": "dft", "energy_above_hull_meV_per_atom": 0, "magnetic_order": "none"}, "notes_on_the_results": {"notes": ["Every transition is moved up by 1.50 eV, which makes the least direct gap 3.34 eV, as in HSE06. The band gap in HSE06 is 3.22 eV, and without phonons nothing is absorbed between the two.", "The transition across r²SCAN's least direct gap, at a point near k = (0.26, 0, 1), is weak: its Kane energy 2|p|²/m is 0.19 eV, as a mean over polarisations (0.16 across c and 0.26 along c). The first transition at that point whose mean Kane energy is 1 eV or more lies 2.70 eV higher.", "The polarisations' onsets lie close together: their spread, from where one reaches 1 per μm to where all do, is 0.01 eV.", "Up to 10 eV, the mean ε₂, smoothed, has peaks of 5.8 at 4.4 eV, 6.6 at 6.4 eV, 9.9 at 7.5 eV and 10 at 8.2 eV."]}, "run_times": {"this_property": ["HSE06 single point with band energies (4 atoms, 256 k-points, bands at 3 k-points): 6 s on 16 vCPUs (AMD EPYC).", "r²SCAN single point with independent-particle optics, 2 runs (4 atoms, 392 k-points): 5 s (1 k-point for the optics, 12 empty bands) and 14 s (16 empty bands) on 4 vCPUs.", "Together these used 2.9 vCPU-minutes."]}}